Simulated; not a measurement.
{"formula": "CuZnGe2O6", "space_group": "C2/c", "property": "altermagnetism and spin splitting", "method": {"name": "r²SCAN+U (U = 3 eV on Cu)", "program": "dft", "known_error": "Its classing of a given order agreed with a second analysis for all 137 antiferromagnets in our tests, so it is as sure as the calculated order and structure."}, "notes": ["These values belong to the calculated collinear order, which may well not be the real one, and another order would have others.", "The remaining notes are on the crystal's structure and ground state.", "In our tests on ten oxides and oxychlorides of divalent Cu, the gap in r²SCAN with a U missed measured ones by 0.4 eV on average, and was from 1.0 too narrow to 0.4 too wide.", "r²SCAN+U can choose the wrong magnetic order, or give one to a crystal that really has none."], "structure": {"cell": {"a": 9.838, "b": 9.288, "c": 5.144, "beta": 105.68}, "sites": [["Cu", "4e", 0, 0.0953, 0.25], ["Zn", "4e", 0, 0.7395, 0.25], ["Ge", "8f", 0.2009, 0.408, 0.2847], ["O", "8f", 0.1135, 0.0922, 0.6214], ["O", "8f", 0.1192, 0.2585, 0.1156], ["O", "8f", 0.1438, 0.4362, 0.5809]], "relaxed_in": "r²SCAN+U (U = 3 eV on Cu)", "starting_structure": "a calculated one from the Alexandria database"}, "values": {"is_altermagnet": false, "largest_spin_moment_within_a_sphere_μB": 0.75}, "ground_state": {"method": "r²SCAN+U", "program": "dft", "energy_above_hull_meV_per_atom": 47, "magnetic_order": "antiferromagnetic"}, "notes_on_the_results": {"notes": ["In the calculated order, spins are opposed in all of the Cu–Cu pairs at 3.12 Å. The real crystal's pattern can be another.", "It isn't an altermagnet, since an inversion takes one spin's atoms to the other's, which makes the two spins' bands the same at every k-point. None of the orders that were searched is one."]}}